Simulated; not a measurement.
{"formula": "La3Pt8Cu", "space_group": "R3m", "property": "plasma frequency and Fermi velocity", "method": {"name": "r²SCAN", "program": "The DFT code and BoltzTraP2 26.3.1", "known_error": "In our tests on 28 metals, its plasma frequencies missed the measured ones by 13% in the median and were mostly too high, most of all in the magnets Fe and FeSn, at 1.7 and 2.6 times the measured."}, "notes": ["BoltzTraP2 interpolated the bands from 290 irreducible k-points. The sums over the Fermi surface are at 300 K, without spin–orbit coupling. The plasma frequency is Drude's, unscreened. All electrons are taken to have one mean free path λ, which isn't calculated. Correlations that make electrons heavier are left out."], "structure": {"cell": {"a": 5.461, "c": 26.795}, "sites": [["La", "3a", 0, 0, 0], ["La", "3a", 0, 0, 0.1303], ["La", "3a", 0, 0, 0.521], ["Pt", "3a", 0, 0, 0.3189], ["Pt", "3a", 0, 0, 0.8198], ["Pt", "9b", 0.1671, 0.8329, 0.4024], ["Pt", "9b", 0.1679, 0.8321, 0.9035], ["Cu", "3a", 0, 0, 0.6512]], "relaxed_in": "r²SCAN", "starting_structure": "a calculated one from the Alexandria database"}, "values": {"plasma_frequency_eV": 3.51, "rms_fermi_velocity_1e5_m_per_s": 3.98, "resistivity_times_mean_free_path_1e-16_ohm_m2": 17.1, "lowest_plasma_frequency_eV": 3.38, "highest_plasma_frequency_eV": 3.58, "resistivity_times_mean_free_path_along_best_axis_1e-16_ohm_m2": 15.7, "resistivity_times_mean_free_path_along_worst_axis_1e-16_ohm_m2": 21.1}, "ground_state": {"method": "r²SCAN", "program": "dft", "energy_above_hull_meV_per_atom": 37, "magnetic_order": "none"}, "notes_on_the_results": {"notes": ["The plasma frequency is 3.58 eV in the ab plane and 3.38 along c, with a root mean square of 3.51. On their own k-mesh, these sums have 0.57 states per eV and atom at the Fermi level.", "The resistivity times λ is 15.7 × 10⁻¹⁶ Ω m² in the ab plane and 21.1 along c, with a harmonic mean of 17.1."]}, "run_times": {"this_property": ["r²SCAN single point with band energies (12 atoms, 196 k-points, bands at 48 k-points): 41 s on 4 vCPUs (AMD EPYC).", "r²SCAN single point with band energies, 4 runs (12 atoms, 196 k-points): from 14 s (bands at 98 k-points) to 54 s (bands at 320 k-points) on 16 vCPUs (AMD EPYC), summing to 2.5 min.", "BoltzTraP2, band interpolation and Boltzmann transport, 3 runs (12 atoms, 8 bands): from 3 s (98 irreducible k-points) to 4 s (290 irreducible k-points) on 4 vCPUs (Intel Xeon), summing to 11 s.", "Together these used 44 vCPU-minutes."]}}